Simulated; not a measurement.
{"step": "CH2N(CH)CH2CH2N* → CHN(CH)CH2CH2N* + H*", "face": "CoSi₂(110)", "about": "Part of a network of reactions for the thermal atomic layer deposition of CoSi2 on itself. The slab was cut from the crystal at rev-vdW-DF2's lattice (a = 5.349 Å), and is 7.6 Å thick, with its lowest 60% of atoms held and Co and Si outermost. In rev-vdW-DF2 its surface energy is 16% above that of the lowest face that was tried, (111), at chemical potentials midway between those of the film's equilibria with its two neighbouring solids. In rev-vdW-DF2's tests of this slab with Cl, CO and an adatom, a finer k-mesh than the energies' moved an energy of adsorption by up to 0.03 eV (1.8%), a wider cell (where the site was the same) by 0.02 eV (1.3%), and more held layers by 0.03 eV (1.8%), where the percentages are of those energies' mean size.", "method": "Plane-wave PAW DFT in our DFT code. rev-vdW-DF2 made the structures and vibrations, from starts that learned potentials proposed, and r²SCAN+rVV10, optB88-vdW and RPBE are single points on those structures. optB88-vdW is close kin to rev-vdW-DF2, so their agreement shows little, and RPBE has no dispersion, so it binds large fragments too weakly. A star marks what is adsorbed. Each fragment is alone in its cell on a clean face, where a film that grows is crowded and rough. Energies are electronic, with no zero-point energy unless they say so. The slab is Co30Si60, with its lowest 54 atoms held, in a cell of 1.21 nm² by 25 Å, with a dipole correction. Its k-mesh is 2×2 shifted for structures and 3×3 shifted for energies, which are extrapolated from a Gaussian smearing of 0.2 eV. Each energy had a search for lower electronic states. rev-vdW-DF2's also tested for a magnet, and the other methods have spin only where it found one. Wavenumbers are with the slab held still, so by the reduced mass the stretch of a bond to one of its atoms is too low, by up to about half where that atom is much the lighter. Reactants and products are each at their lowest found, and apart, from runs that aren't among those timed here. Atoms count as bonded within 1.22 times the sum of their covalent radii plus 0.1 Å, and hollows of different stacking aren't told apart.", "search": "The learned potential PET-MAD began 18 scans and 40 guesses with the bonds half made, and refined the lowest, which it also tried at 24 other places. Another learned potential climbed from 32 copies of the lowest tops. DFT tried 2 of the lowest paths, and a lower one may exist. Moves between sites and conformers are taken to be faster than the step. One calculator jumped between all these structures, which is the likely cause of any warning on its trajectory's energy.", "known_errors": ["Against 15 barriers of small molecules on Ru, Rh, Ir and NiAl, derived from measurements (three are those of functionals that match molecular beams, one of them RPBE), the mean absolute error was 0.41 eV (46% of the mean size) in rev-vdW-DF2, 0.50 (55%) in r²SCAN+rVV10, 0.35 (39%) in optB88-vdW and 0.16 (18%) in RPBE. On average rev-vdW-DF2 put the 7 from the gas 0.56 eV (77%) too low, the 5 splittings on the surface 0.29 eV (31%) too low and the 3 recombinations 0.28 eV (22%) too high. In rev-vdW-DF2, 29 differences between them of over 0.2 eV (0.87 on average) were 58% off, and 86% had the right sign. So rev-vdW-DF2 missed our pass mark (0.2 eV and 25%, with differences under 50% off and 85% right in sign). RPBE met it. Trends between faces are barely tested. No measured case had a halogen, a precursor or a large ligand, or was on Mo or a silicide.", "A random 162 steps were searched again on PET-MAD alone, about three times as hard and from another seed. In rev-vdW-DF2 its top was over 0.1 eV lower (about 14% of a typical barrier) in 24, and that much higher in 11. Only 10 of the lower ones were converged saddles that lead to the products, and those were at most 0.5 eV lower.", "As a test of the program alone, VASP made r²SCAN+rVV10 single points on the same structures for 1099 steps of smaller fragments without spin. Its barriers differed from our DFT code's by a mean 0.004 eV (0.6% of their mean size), and by at most 0.03."], "outcome": "The top is a saddle that was converged on DFT's forces, with a negative curvature along its mode. DFT relaxations from its two sides gave the structures before and after it. Those could stop at 0.05 eV/Å, so either may be a shelf and no true minimum.", "top_above_the_reactants_eV": {"rev-vdW-DF2": 0.53, "r²SCAN+rVV10": 0.5, "optB88-vdW": 0.62, "RPBE": 0.61, "range": "0.12 eV, 21% of their mean size (0.12 eV without RPBE)"}, "reaction_energy_eV": {"rev-vdW-DF2": 0.0, "r²SCAN+rVV10": 0.0, "optB88-vdW": 0.0, "RPBE": -0.03, "range": "0.03 eV, of values near zero (0.00 eV without RPBE)", "signs": "too near zero to tell"}, "rates": {"about": "By transition-state theory, at kT/h over the highest in free energy of the top and the two sides, with no tunnelling, diffusion or count of equivalent paths. Where two fragments meet, a constant is per site, and is to be multiplied by both coverages. The adsorbate's atoms vibrate harmonically on a rigid slab, with imaginary modes and those under 50 cm⁻¹ raised to that, which understates the entropy of what is loosely bound.", "°C": [200, 300, 400], "forward": {"rev-vdW-DF2_zero_point_change_to_the_top_eV": -0.17, "rev-vdW-DF2_prefactor_over_the_top_at_300_°C_per_s": "2.4e+13", "log10_rate_constant_per_s": {"rev-vdW-DF2": [9.4, 10.2, 10.8], "r²SCAN+rVV10": [9.7, 10.4, 10.9], "optB88-vdW": [8.5, 9.4, 10.1], "RPBE": [8.6, 9.5, 10.1], "range": [1.2, 1.0, 0.8], "range_without_RPBE": [1.2, 1.0, 0.8]}}, "backward": {"rev-vdW-DF2_zero_point_change_to_the_top_eV": -0.03, "rev-vdW-DF2_prefactor_over_the_top_at_300_°C_per_s": "1.1e+13", "log10_rate_constant_per_s": {"rev-vdW-DF2": [7.7, 8.7, 9.4], "r²SCAN+rVV10": [7.9, 8.9, 9.5], "optB88-vdW": [6.8, 7.9, 8.7], "RPBE": [6.5, 7.7, 8.5], "range": [1.4, 1.2, 1.0], "range_without_RPBE": [1.1, 1.0, 0.8]}}}, "in_rev-vdW-DF2": {"apart": {"CH2N(CH)CH2CH2N*": "C to 1 Co and 1 Si; N to 1 Co; C to 1 Si; N to 2 Si", "CHN(CH)CH2CH2N*": "C to 1 Co and 1 Si (×2); N to 2 Si", "H*": "H to 1 Co and 1 Si"}, "along_the_path": {"before": {"eV_against_the_top_on_the_structures_mesh": -0.42, "parting_C4–H5_Å": 1.14, "bonded": "C to 1 Co and 1 Si; C to 1 Si; N to 2 Si"}, "top": {"eV_against_the_top_on_the_structures_mesh": 0.0, "parting_C4–H5_Å": 1.72, "bonded": "C to 1 Co and 1 Si (×2); H to 1 Co; N to 2 Si"}, "after": {"eV_against_the_top_on_the_structures_mesh": -0.48, "parting_C4–H5_Å": 3.14, "bonded": "C to 1 Co and 1 Si (×2); H to 1 Co and 1 Si; N to 2 Si"}}, "at_the_top": {"bonds_to_the_slab_Å": {"C1–Si(s)": [1.85], "C1–Co(s)": [2.19], "C4–Si(s)": [1.88], "C4–Co(s)": [2.27], "H5–Co(s)": [1.52], "N13–Si(s)": [1.76, 1.76]}, "own_bonds_Å": {"C1–N3": 1.39, "N3–C4": 1.41, "N3–C7": 1.46, "C7–C10": 1.57, "C10–N13": 1.45}, "bader_charge_e": -2.89, "bader_charges_e": {"C1": -0.4, "N3": -1.07, "C4": -0.34, "C7": 0.34, "C10": 0.37, "N13": -1.81}, "work_function_eV": {"clean": 5.09, "with_it": 4.23}, "d_band_centre_of_the_bonded_atoms_when_clean_eV": -1.17, "largest_move_of_a_slab_atom_Å": 0.12, "wavenumbers_cm-1": "683i 119 152 168 270 299 318 349 358 401 518 593 600 651 677 704 802 857 914 966 1058 1112 1115 1144 1207 1240 1282 1313 1328 1358 1434 1444 1865 2922 2939 2949 2957 2993 3001", "structure_Å": "C1 0.00 0.00 1.42; H2 -0.75 -0.30 2.18; N3 1.27 0.04 1.98; C4 2.30 0.89 1.53; H5 3.60 -0.23 1.39; H6 2.83 1.35 2.37; C7 1.57 -0.88 3.07; H8 2.26 -0.38 3.77; H9 0.63 -1.08 3.61; C10 2.20 -2.22 2.56; H11 1.65 -3.07 3.00; H12 3.24 -2.30 2.90; N13 2.17 -2.34 1.11; Co(s) -1.03 -1.36 0.05; Si(s) -0.54 1.00 -0.03; Co(s) 3.96 0.42 0.07; Si(s) 2.10 1.93 -0.02; Si(s) 0.87 -2.68 -0.01; Si(s) 3.39 -1.80 -0.04"}}, "run_times": ["a search for a fragment's poses with the learned potential PET-MAD (103 atoms): 899 s on 16 vCPUs (Intel Xeon).", "a search for a step's saddles with the learned potential PET-MAD (103 atoms): 839 s on 16 vCPUs (Intel Xeon).", "rev-vdW-DF2 search for a saddle and its ends in our DFT code, with the learned potential PET-MAD choosing the steps (103 atoms): 484 s on 16 vCPUs (AMD EPYC).", "rev-vdW-DF2 relaxation of a slab in our DFT code (90 atoms): 25 s on 16 vCPUs (AMD EPYC).", "rev-vdW-DF2 single point on a slab in our DFT code, with a search for lower electronic states, 3 runs (90 to 103 atoms): 59 to 470 s each on 16 vCPUs (AMD EPYC, Intel Xeon).", "r²SCAN+rVV10 single point on a slab in our DFT code, with a search for lower electronic states, 2 runs (90 to 103 atoms): 132 to 187 s each on 16 vCPUs (AMD EPYC).", "optB88-vdW single point on a slab in our DFT code, with a search for lower electronic states, 2 runs (90 to 103 atoms): 46 to 154 s each on 16 vCPUs (AMD EPYC, Intel Xeon).", "RPBE single point on a slab in our DFT code, with a search for lower electronic states, 2 runs (90 to 103 atoms): 38 to 152 s each on 16 vCPUs (AMD EPYC, Intel Xeon).", "searches for saddles and their ends with a learned potential, and not DFT (103 atoms): 17 s on one shared H100.", "rev-vdW-DF2 force constants of an adsorbate by finite differences in our DFT code, 3 runs (103 atoms): 440 to 532 s each on 16 vCPUs (AMD EPYC, Intel Xeon)."]}